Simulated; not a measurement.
{"formula": "CsK2ZnF6", "space_group": "P2_1/c", "property": "magnetic ground state among collinear orders", "method": {"name": "r²SCAN", "program": "dft", "known_error": "On oxides and halides that come out as metals without a U in our tests, it told rightly whether a magnet has a net moment or is an antiferromagnet in 25 of 44, and gave moments to 32 of 38 that have no magnetic order. Its competing phases and elements may have used any of our builds. Put on one zero, their energies agreed within 0.13 meV per atom in nine of ten, but about one magnetic run in fifty ended in another state."}, "notes": ["The moments are spins alone, and a site's is that within a sphere whose radius is about 0.4 of its atom's shortest bond.", "A label such as F1 counts that element's sites, in the structure's order.", "Without a U, r²SCAN can turn an insulating oxide or halide with moments into a metal.", "r²SCAN can give a metal moments that are too large, or that the real one lacks, and can choose the wrong order."], "caution": "Some of these results are doubtful; see the notes after them.", "structure": {"cell": {"a": 6.187, "b": 6.742, "c": 10.471, "beta": 124.01}, "sites": [["Cs", "2a", 0, 0, 0], ["K", "4e", 0.2154, 0.0283, 0.7295], ["Zn", "2d", 0.5, 0, 0.5], ["F", "4e", 0.2286, 0.1543, 0.4849], ["F", "4e", 0.2302, 0.7135, 0.8744], ["F", "4e", 0.4389, 0.1208, 0.3173]], "relaxed_in": "r²SCAN", "starting_structure": "a calculated one from the Alexandria database"}, "values": {"magnetic_order": "ferromagnetic", "kind_of_order_is_decided_in_this_method": false, "net_moment_μB_per_formula_unit": 1.0, "magnetisation_T": 0.064, "site_moments_μB": {"Zn": 0.28, "F1": 0.15, "F2": 0.05, "F3": 0.15}, "spin_polarisation_at_fermi_level_percent": -100, "whole_band_gap_of_the_insulating_spin_eV": 6.62, "list_of_orders": [{"order": "parallel spins", "energy_meV_per_magnetic_atom": 0}, {"order": "spins opposed in none of the Zn–Zn pairs at 6.19 Å, half at 6.23 Å and none at 6.74 Å", "energy_meV_per_magnetic_atom": 1.3}, {"order": "spins opposed in none of the Zn–Zn pairs at 6.19 Å, all at 6.23 Å and none at 6.74 Å", "energy_meV_per_magnetic_atom": 1.7}, {"order": "spins opposed in all of the Zn–Zn pairs at 6.19 Å, half at 6.23 Å and all at 6.74 Å", "energy_meV_per_magnetic_atom": 2.8}]}, "ground_state": {"method": "r²SCAN", "program": "dft", "energy_above_hull_meV_per_atom": 48}, "notes_on_the_results": {"notes": ["By their coarse meshes of k-points, the list's energies can be several meV off.", "The polarisation is averaged over about 0.1 eV, and is negative since it favours the minority spin.", "The magnetic order is undecided, since the lowest states are too close to rank with confidence. One of them has opposed spins and no net moment, and the values are for another.", "This is the lowest state found from ten collinear starts. The list's distances and energies, per Zn, are from rougher runs with fewer k-points, on the structure relaxed from parallel spins. With the full k-points, and relaxed only where that promised a gain, the best other state of short period (spins opposed in none of the pairs at 6.19 Å, all at 6.23 Å and none at 6.74 Å) lies 1.6 meV per Zn higher. An order that turns over less often, as with two layers up and two down, or unevenly, as with one spin in four, lies closer to parallel spins, at +1.3 meV per Zn with the full k-points, but isn't counted as the best other state. The list leaves out further states, from +8.7 up.", "It is a half-metal, with its gap in the majority spin."]}}